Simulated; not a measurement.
{"formula": "Zr4Nb2Au3C3", "space_group": "C2/c", "property": "electric field gradients and quadrupole couplings", "method": {"name": "r²SCAN", "program": "dft", "known_error": "These runs use's own PAW data, which differ from the ground state's."}, "notes": ["The gradients are for atoms at rest. Vzz is the tensor's principal value of largest size. A coupling is the size of eQVzz/h, for the isotope's tabulated quadrupole moment Q (Stone, IAEA, INDC(NDS)-0833, 2021). A site's number counts its element's sites in the structure's order.", "Spin–orbit coupling is left out, which can move the gradients at and beside Au. In our tests it moved some heavy elements' by next to nothing, and Bi's in Bi₂Se₃ by over half."], "caution": "Some of these results are doubtful; see the notes after them.", "values": {"sites": {"Zr1": {"Vzz_1e21_V_per_m2": 1.99, "asymmetry": 0.26, "isotope": "91Zr", "quadrupole_coupling_size_MHz": 8.46, "highest_NQR_line_MHz": 2.51}, "Zr2": {"Vzz_1e21_V_per_m2": 2.01, "asymmetry": 0.27, "isotope": "91Zr", "quadrupole_coupling_size_MHz": 8.57, "highest_NQR_line_MHz": 2.53}, "Nb": {"Vzz_1e21_V_per_m2": 3.39, "asymmetry": 0.09, "isotope": "93Nb", "quadrupole_coupling_size_MHz": 26.2, "highest_NQR_line_MHz": 4.37}, "Au1": {"Vzz_1e21_V_per_m2": -34.2, "asymmetry": 0.26, "Vzz_axis": "at 35° to its shortest bond (to Nb)", "isotope": "197Au", "quadrupole_coupling_size_MHz": 453, "highest_NQR_line_MHz": 229}, "Au2": {"Vzz_1e21_V_per_m2": -33.7, "asymmetry": 0.25, "Vzz_axis": "at 89° to its shortest bond (to Au)", "isotope": "197Au", "quadrupole_coupling_size_MHz": 446, "highest_NQR_line_MHz": 225}, "C1": {"Vzz_1e21_V_per_m2": -0.79, "asymmetry": 0.05}, "C2": {"Vzz_1e21_V_per_m2": 0.36, "asymmetry": 0.3}}}, "structure": {"cell": {"a": 9.858, "b": 5.694, "c": 14.317, "beta": 103.31}, "sites": [["Zr", "8f", 0.1155, 0.0783, 0.0962], ["Zr", "8f", 0.2154, 0.0862, 0.4038], ["Nb", "8f", 0.06, 0.4138, 0.9224], ["Au", "4e", 0, 0.8793, 0.25], ["Au", "8f", 0.1479, 0.4348, 0.2488], ["C", "4c", 0.25, 0.25, 0], ["C", "8f", 0.0819, 0.2544, 0.5]], "relaxed_in": "r²SCAN", "starting_structure": "a calculated one from the Open Quantum Materials Database"}, "ground_state": {"method": "r²SCAN", "program": "dft", "energy_above_hull_meV_per_atom": 62, "magnetic_order": "none"}, "notes_on_the_results": {"notes": ["By Löwdin's projections in the DFT code, Au1's d orbitals hold 9.58 electrons, and dxy + dx²−y² − (dxz + dyz)/2 − dz² is +0.08, with z along the axis of Vzz; Au2's d orbitals hold 9.58 electrons, and dxy + dx²−y² − (dxz + dyz)/2 − dz² is +0.07, with z along the axis of Vzz. These counts move charge from anions to cations, so they compare only between sites with like neighbours, and to about 0.03 electron. A positive imbalance makes Vzz more positive, but uneven p orbitals, which aren't counted, often outweigh it.", "The gradient at Au1 and Au2 is less sure than the known error says. Those of linear gold(I) were 11 to 38% too small, and those of square-planar gold(III) up to 1.9 mm/s off, most of all where the measured one is near zero.", "At Zr1, Zr2, Nb, C1 and C2, a coarser mesh of k-points may change the gradient by up to a quarter, or by 0.04 × 10²¹ V/m² where it is small."]}, "run_times": {"this_property": ["r²SCAN single point with electric field gradients (24 atoms, 484 k-points): 2.7 min on 16 vCPUs (Intel Xeon).", "r²SCAN single point with electric field gradients on a coarser k-mesh as a check (24 atoms, 243 k-points): 81 s on 4 vCPUs (Intel Xeon).", "r²SCAN single point (24 atoms, 243 k-points): 57 s on 16 vCPUs (Intel Xeon).", "Together these used 64 vCPU-minutes."]}}